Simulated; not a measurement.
{"formula": "GaMo4S8", "space_group": "F-43m", "property": "each d shell's own U and V, and the gap and moments with them", "method": {"name": "linear response for U and V in r²SCAN, starting from the crystal as relaxed in r²SCAN", "program": "dft", "settings": {"element": "Mo"}, "run_in": "r²SCAN+U+V", "as_run": ["The DFT code calculated U and V by linear response in r²SCAN, from small finite shifts of the levels, starting from the ground state's magnetic order and with no atom moved, and repeated that until they were self-consistent."], "by_quantity": ["band gap, spin moment of Mo: r²SCAN with its own U and V"], "in_general": "U, the repulsion within a d shell, and V, that with the ligands' p shells, come from their occupations' response to shifted levels, self-consistently in r²SCAN, on the ground state's structure and magnetic order. A U belongs to its functional and orbitals, here the 2+ ions'. Gaps missed measured ones by 0.4 eV on average in chlorides, bromides and chalcogenides, and 1 in oxides. MnF₂'s is over 3 eV too narrow. The DFT code calculates the states, their responses and each U and V. Our own scripts take means, gaps and orbitals' shares from its outputs, and the middle of any V that it gives only as a range.", "caveats": ["U and V are calculated, but the orbitals on which they act were chosen here partly for giving gaps nearer to some measured ones, perhaps including this crystal's."]}, "structure": {"cell": {"a": 9.79}, "sites": [["Ga", "4a", 0, 0, 0], ["Mo", "16e", 0.3984, 0.3984, 0.3984], ["S", "16e", 0.135, 0.135, 0.135], ["S", "16e", 0.6331, 0.6331, 0.6331]], "relaxed_in": "r²SCAN", "starting_structure": "a measured one from the Crystallography Open Database"}, "values": {"mean_U_by_linear_response_in_r²SCAN_in_eV": 4.07, "mean_V_to_the_ligands_by_linear_response_in_r²SCAN_in_eV": 0.45, "band_gap_by_r²SCAN+U+V_in_eV": 1.38, "band_gap_by_r²SCAN+U_with_its_own_U_and_no_V_in_eV": 1.32, "largest_moment_of_an_atom_by_r²SCAN+U+V_in_μB": 0.37}, "notes_on_the_results": {"notes": ["The DFT code calculated U and V by linear response in r²SCAN, from small finite shifts of the levels, starting from the ground state's magnetic order and with no atom moved, and repeated that until they were self-consistent.", "U: Mo 4.07 eV. V: Mo–S 0.41 eV at 2.33 Å and 0.50 eV at 2.64 Å, with 0.40 to 0.51 eV at lengths between.", "Raising the d levels of one Mo atom drives electrons out of its shell at 0.790 per eV with the potential held, and at 0.194 once the other electrons have responded, on average over the Mo atoms. U is roughly the difference of those two rates' reciprocals.", "Occupations of the natural d orbitals, out of 1: some Mo, 4.74 electrons, majority 0.67, 0.60, 0.50, 0.34 × 2 and minority 0.73, 0.61, 0.34 × 2, 0.28; other Mo, 4.76 electrons, majority 0.75, 0.61 × 2, 0.34 × 2 and minority 0.62, 0.60, 0.33, 0.31, 0.26.", "Band gap: U and V give 1.38 eV, the same U alone gives 1.32 eV, and plain r²SCAN gives 0.21 eV.", "Moments within atomic spheres, with U and V, with the same U alone and with neither, in turn: Mo 0.08 to 0.37, 0.09 to 0.38 and 0.17 μB.", "Within 0.3 eV of the k-mesh's band edges, the valence band is 77% Mo d and 18% S p, and the conduction band 74% Mo d and 14% S p. Here d is counted on the 2+ ions' orbitals.", "The valence band's top has the minority spin, by 0.19 eV, and the conduction band's bottom has the minority spin, by 0.27 eV.", "With U and V some of the ground state's moments have vanished.", "At a first guess of U, a state with another order of the spins lies 57 meV per atom lower, and wasn't followed."]}, "run_times": {"this_calculation": ["r²SCAN+U+V self-consistent Hubbard parameters by finite-difference linear response in the cell and a supercell, with ground states and bands (104 atoms, 1 k-point, spin-polarised): 45 min on 32 vCPUs (Intel Xeon)."]}}